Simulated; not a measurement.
{"formula": "BaAsH", "space_group": "P2_1/m", "property": "Bader charges", "method": {"name": "r²SCAN+rVV10, with Bader's analysis of the density", "program": "our DFT code", "known_error": "In our tests on over 100 crystals, our DFT code's and VASP's mean charges of an element differed by 0.01 e in the median, and by about 0.3 e at most, in perchlorates, where our DFT code's match a calculation with all the electrons."}, "notes": ["A Bader charge is not an oxidation state: in a salt it's usually smaller, and in an alloy it also counts how the atoms share the space.", "Our own script averages the atoms' charges, and gives any maximum of the density on a bond between two like atoms of a non-metal or metalloid to those atoms."], "caution": "The crystal's structure or ground state is in some doubt; see the notes after the results.", "values": {"mean_charges_e": {"Ba": 1.39, "As": -1.02, "H": -0.37}, "mean_basin_volumes_Å3": {"Ba": 29.0, "As": 40.3, "H": 8.4}}, "structure": {"cell": {"a": 4.606, "b": 5.006, "c": 6.798, "beta": 97.1}, "sites": [["Ba", "2e", 0.2441, 0.25, 0.2532], ["As", "2e", 0.2596, 0.25, 0.7573], ["H", "2e", 0.9719, 0.25, 0.6142]], "relaxed_in": "r²SCAN+rVV10", "starting_structure": "a calculated one from the Alexandria database"}, "ground_state": {"method": "r²SCAN+rVV10", "program": "our DFT code", "energy_above_hull_meV_per_atom": 0, "magnetic_order": "none"}, "notes_on_the_results": {"notes": ["The remaining notes are on the crystal's structure and ground state.", "At its size, the gap in r²SCAN+rVV10 is typically 20 to 40% too narrow, by our tests, and can be under half the real one."]}, "run_times": {"this_property": ["Our DFT code, r²SCAN+rVV10 single point with Bader charges (6 atoms, 240 k-points): 25 s on 4 vCPUs (Intel Xeon)."]}}